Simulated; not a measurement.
{"formula": "Bi3Se4", "space_group": "C2/m", "property": "optical response and colour of a metal", "method": {"name": "r²SCAN+rVV10", "program": "dft", "known_error": "In our tests on 21 metals, its reflectance near 633 nm missed the measured one by 4 percentage points in the median, but by 19 to 28 in copper, TiN and AuAl₂, and in an earlier test by 38 in VN."}, "notes": ["The spectrum is that of independent particles, without local fields or spin–orbit coupling. The free electrons' damping isn't calculated, but taken as 0.1 eV. The transitions between bands are smeared by 0.1 eV, and their lifetimes, which would smooth peaks and dips, are left out.", "A reflectance is a flat surface's at normal incidence, and the colour is that of its mirror reflection in daylight. They and ε are means over polarisations. The film is free-standing and has that mean ε, and the sunlight is AM1.5G. The sphere is far smaller than the wavelength, and a value for a range is a mean over photon energy.", "The lowest plasmon is taken as the first energy at which ε₁ rises through zero with an ε₂ under 2, or under 5 if that zero is sharp. The strongest peak of energy loss can lie far higher. Over 8 eV ε₁ often grazes zero, so the plasmon can be many eV wide, and another zero could have counted. Its energy hasn't been tested against measurement."], "caution": "The crystal's structure or ground state is in some doubt; see the notes after the results.", "values": {"unscreened_plasma_energy_of_free_electrons_eV": 2.8, "least_unscreened_plasma_energy_over_polarisations_eV": 1.45, "polarisation_of_plasmon_and_onset": "in the direction in which the crystal conducts best", "lowest_plasmon_eV": 16.14, "interband_onset_eV": null, "reflectance_percent": {"450 nm": 53, "550 nm": 50, "633 nm": 45, "650 nm": 45}, "permittivity_at_633_nm": {"ε1": 17, "ε2": 12}, "interband_ε2": {"0.5 eV": 10, "0.75 eV": 12, "1 eV": 9.0, "1.25 eV": 6.0, "1.5 eV": 5.6, "2 eV": 13, "3 eV": 19, "5 eV": 7.7}, "colour_CIELAB": {"L*": 76, "a*": -2, "b*": -3, "C*": 4}, "sunlight_absorbed_by_an_opaque_piece_percent": 55, "daylight_through_a_10_nm_film_percent": 22, "width_of_hyperbolic_range_eV": 0.14, "absorption_of_a_small_sphere_in_water_um2_per_um3": {"400 to 700 nm": 9.1, "700 to 1350 nm": 3.8}, "mean_interband_ε2_from_800_to_2500_nm": 8.7}, "structure": {"cell": {"a": 15.53, "b": 4.094, "c": 7.39, "beta": 113.22}, "sites": [["Bi", "2a", 0, 0, 0], ["Bi", "4i", 0.2677, 0, 0.2816], ["Se", "4i", 0.1259, 0, 0.4535], ["Se", "4i", 0.3703, 0, 0.019]], "relaxed_in": "r²SCAN+rVV10", "starting_structure": "a calculated one from the Alexandria database"}, "ground_state": {"method": "r²SCAN+rVV10", "program": "dft", "energy_above_hull_meV_per_atom": 110, "magnetic_order": "none"}, "notes_on_the_results": {"notes": ["The free electrons' plasma energy is 2.80 eV (3.3 along b, 3.3 at 55° from c and 1.5 at 32° from a). The plasmon is given for light polarised in the direction in which the crystal conducts best. That polarisation's ε₁ first rises through zero at 0.99 eV, but with an ε₂ of 5.6 that is too damped to count as a plasmon. The lowest zero that is sharp, or has little loss, is the plasmon at 16.14 eV.", "Up to 8 eV, the mean ε₂ of the transitions between bands has local peaks of 13 at 0.8 eV and 23 at 2.5 eV. For light polarised in the direction in which the crystal conducts best, the ε₂ of the transitions between bands is already over 1 at 0.3 eV, the lowest energy that is looked at, so no onset is given. A clear window, in which it stays under 1 just above the plasmon, is looked for only where the plasmon lies under 5 eV.", "At 633 nm, depending on the polarisation, the reflectance runs from 42 to 49%, a contrast of 6 points by the unrounded values.", "Between 0.5 and 5 eV, a small sphere of it in water absorbs with its most prominent peak at 0.97 eV, where its cross-section for each volume is 6.7 μm² per μm³ and ε is −0.86 + 6.0i for the polarisation that absorbs most. By 5 eV that cross-section has risen further, to 69. The sphere's plasmon needs ε₁ near −3.5 and a small ε₂.", "From 0.42 eV to 0.56 eV the crystal is hyperbolic: ε₁ is negative for one polarisation and positive for another, and in both larger in size than ε₂. The loss matters least at 0.45 eV, where ε is −36 + 25i along b and 7.8 + 5.4i at 32° from c. Its lower end is set by the positive ε₁, and just beyond it ε is 6.2 + 6.3i at 32° from a. Its upper end is set by the negative ε₁, and just beyond it ε is −18 + 18i along b.", "The remaining notes are on the crystal's structure and ground state.", "Another structure of this formula, one from Alexandria in space group R-3m, lies 34 meV per atom below the crystal.", "Spin–orbit coupling takes the ground state's density of states at the Fermi level from 0.31 to 0.42 per eV per atom."]}, "run_times": {"this_property": ["r²SCAN+rVV10 single point with independent-particle optics (7 atoms, 288 k-points, 144-point k-mesh for the optics, 114 bands, k·p interpolation between the k-points): 35 s on 16 vCPUs (AMD EPYC)."]}}